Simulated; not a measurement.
{"formula": "La2YCoSn", "space_group": "P4/mmm", "property": "orbital make-up of the electronic states", "method": {"name": "r²SCAN, with Löwdin's projections of the states", "program": "our DFT code", "known_error": "In our tests on 61 crystals, our DFT code and VASP agreed within 0.05 eV on a centre and 1 point on a share nine times in ten, but another choice of orbitals often changes a share by 10 to 60% of itself, and typically moves a centre by 0.1 eV, or by 0.3 for an early metal's d and 0.7 for a metal's p."}, "notes": ["Our DFT code projects the states on free atoms' orbitals, made orthogonal by Löwdin's method, and our own script averages over energy, so counts and shares are approximate.", "A shell's centre is the mean energy of the middle 80% of its filled states, over all its element's atoms, and its marks are the means around their 10% and 90% points. Its count includes its share of the bonds, so a formally empty shell has one too.", "Energies are from the Fermi level, and states are counted down to −12 eV, or −17 for La 5d, Y 4d, Sn 5s and Sn 5p. A shell may have gaps between its marks, so its centre is a mean and needn't be a level. Weight in a distant band can pull a mark far out, and the centre too.", "Densities of states are of both spins, and are converged to about 5%, except beside narrow peaks and in dips. Those at the Fermi level are averaged over about 0.1 eV, so beside a steep edge they take in its tail.", "The rest of the states lies in shells that aren't named, such as most elements' outer s, or in no orbital, as between the atoms. Most metals' empty p shells aren't projected on, so their neighbours' counts and shares take in part of that weight.", "The d shells of La and Y are wide enough to take in part of the neighbours' states, so their weight in the filled states and at the Fermi level can be too high.", "The f shell of La is empty in the free atom, so its count is mixed in from other states, and its weight in the filled states and at the Fermi level depends much on the projection.", "These states are calculated without spin–orbit coupling, which would split Sn 5p.", "The remaining notes are on the crystal's structure and ground state.", "r²SCAN puts the magnetic metals Cr, Fe and Co too low in energy beside many of their compounds, so one that has been made can seem unstable, most of all where that element is among its competing phases."], "structure": {"cell": {"a": 5.077, "c": 5.486}, "sites": [["La", "2e", 0, 0.5, 0.5], ["Y", "1a", 0, 0, 0], ["Co", "1b", 0, 0, 0.5], ["Sn", "1c", 0.5, 0.5, 0]], "relaxed_in": "r²SCAN", "starting_structure": "a calculated one from the Alexandria database"}, "values": {"filled_shells": {"La 5d": {"electrons_per_atom": 2.4, "centre_eV": -1.99, "lower_mark_eV": -3.9, "upper_mark_eV": -0.4}, "La 4f": {"electrons_per_atom": 0.3, "centre_eV": -1.43, "lower_mark_eV": -2.6, "upper_mark_eV": -0.3}, "Y 4d": {"electrons_per_atom": 1.8, "centre_eV": -1.74, "lower_mark_eV": -4.4, "upper_mark_eV": -0.4}, "Co 3d": {"electrons_per_atom": 7.9, "centre_eV": -2.25, "lower_mark_eV": -2.9, "upper_mark_eV": -1.3}, "Sn 5s": {"electrons_per_atom": 1.4, "centre_eV": -6.84, "lower_mark_eV": -7.1, "upper_mark_eV": -6.3}, "Sn 5p": {"electrons_per_atom": 3.2, "centre_eV": -1.53, "lower_mark_eV": -2.7, "upper_mark_eV": -0.7}}, "states_at_the_fermi_level_per_eV_per_atom": 0.51, "mean_states_per_eV_per_atom_in_ranges_from_the_fermi_level": {"−1.5 to 0 eV": 0.8, "−0.3 to 0 eV": 0.52, "0 to 0.3 eV": 0.52, "0 to 1.5 eV": 0.87}, "shares_at_the_fermi_level_percent": {"La 5d": 49, "Y 4d": 15, "Co 3d": 8, "La 4f": 8, "Sn 5p": 6, "the rest": 14}, "states_at_the_fermi_level_per_eV_per_atom_of_its_element": {"La 5d": 0.62, "La 4f": 0.1, "Y 4d": 0.39, "Co 3d": 0.21, "Sn 5s": 0.006, "Sn 5p": 0.15}}, "ground_state": {"method": "r²SCAN", "program": "our DFT code", "energy_above_hull_meV_per_atom": 58, "magnetic_order": "none"}, "notes_on_the_results": {"notes": ["Within 1.5 eV of the Fermi level the density of states, per eV and atom and averaged over about 0.1 eV, is highest (1.56) at +1.40 eV. Within 1.5 eV of the Fermi level it is lowest (0.44) at −0.40 eV."]}, "run_times": {"this_property": ["Our DFT code, r²SCAN single point with density of states (5 atoms, 7×7×7 k-mesh, 2,028-point k-mesh for the density of states): 35 s on 4 vCPUs (AMD EPYC)."]}}